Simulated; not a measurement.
{"formula": "Ni5CrO4(BO3)2", "space_group": "Pmc2_1", "property": "Bader charges", "method": {"name": "r²SCAN+U (U = 2.4 eV on Ni and 1 eV on Cr), with Bader's analysis of the density", "program": "our DFT code", "known_error": "In our tests on over 100 crystals, our DFT code's and VASP's mean charges of an element differed by 0.01 e in the median, and by about 0.3 e at most, in perchlorates, where our DFT code's match a calculation with all the electrons."}, "notes": ["Sites are numbered by element in the order of the structure's list, and are given only where an element's atoms differ by 0.05 e or more.", "A Bader charge is not an oxidation state: in a salt it's usually smaller, and in an alloy it also counts how the atoms share the space.", "Our own script averages the atoms' charges, and gives any maximum of the density on a bond between two like atoms of a non-metal or metalloid to those atoms.", "Electrons between the atoms, as in an electride, count as an atom's unless the density has a maximum there.", "The remaining notes are on the crystal's structure and ground state.", "r²SCAN+U can choose the wrong magnetic order, or give one to a crystal that really has none."], "caution": "The crystal's structure or ground state is in some doubt; see the notes after the results.", "structure": {"cell": {"a": 2.969, "b": 9.145, "c": 12.184}, "sites": [["Ni", "2a", 0, 0.2468, 0], ["Ni", "2a", 0, 0.2471, 0.4392], ["Ni", "2a", 0, 0.2476, 0.7182], ["Ni", "2b", 0.5, 0.0101, 0.833], ["Ni", "2b", 0.5, 0.2461, 0.2189], ["Cr", "2b", 0.5, 0.4922, 0.6055], ["B", "2b", 0.5, 0.0258, 0.5796], ["B", "2b", 0.5, 0.4795, 0.8575], ["O", "2a", 0, 0.1284, 0.2982], ["O", "2a", 0, 0.1399, 0.8617], ["O", "2a", 0, 0.3618, 0.5759], ["O", "2a", 0, 0.3641, 0.1418], ["O", "2b", 0.5, 0.1, 0.4821], ["O", "2b", 0.5, 0.1017, 0.6769], ["O", "2b", 0.5, 0.1255, 0.0784], ["O", "2b", 0.5, 0.3708, 0.3588], ["O", "2b", 0.5, 0.4038, 0.9563], ["O", "2b", 0.5, 0.4031, 0.7595]], "relaxed_in": "r²SCAN+U (U = 2.4 eV on Ni and 1 eV on Cr)", "starting_structure": "a guess, made by putting other elements into another crystal's structure, and relaxing or resizing it with learned potentials"}, "values": {"mean_charges_e": {"Ni": 1.38, "Cr": 1.87, "B": 2.41, "O": -1.36}, "charges_of_unlike_sites_e": {"Ni1": 1.37, "Ni2": 1.37, "Ni3": 1.36, "Ni4": 1.44, "Ni5": 1.36, "O1": -1.14, "O2": -1.07, "O3": -1.22, "O4": -1.27, "O5": -1.48, "O6": -1.48, "O7": -1.47, "O8": -1.49, "O9": -1.48, "O10": -1.48}, "mean_basin_volumes_Å3": {"Ni": 8.3, "Cr": 7.7, "B": 1.5, "O": 11.3}}, "ground_state": {"method": "r²SCAN+U", "program": "our DFT code", "energy_above_hull_meV_per_atom": 0, "magnetic_order": "ferrimagnetic", "kind_of_order_is_decided_in_this_method": false}, "notes_on_the_results": {"notes": ["The remaining notes are on the crystal's structure and ground state.", "The magnetic order is undecided, since the lowest states are too close to rank with confidence.", "The gap depends on the order: in r²SCAN+U and on the same k-points, another state, with opposed spins and no net moment, has a gap of 0.32 eV.", "The crystal comes out as a metal with its U, which suits insulators: a U favours moments, and an order of charges or orbitals that would open a gap can be missed."]}, "run_times": {"this_property": ["Our DFT code, r²SCAN+U single point with Bader charges (36 atoms, 264 k-points, spin-polarised): 3.6 min on 16 vCPUs (AMD EPYC)."]}}